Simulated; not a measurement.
{"formula": "Fe2Rh6B", "space_group": "Fm-3m", "property": "magnetocrystalline anisotropy and orbital moments", "method": {"name": "r²SCAN with spin–orbit coupling, by second variation with a local stand-in for r²SCAN's exchange–correlation kernel in the spins' response", "program": "dft", "known_error": "We haven't tested its orbital moments against measurements."}, "notes": ["Orbital moments are means over a site's atoms, within atomic spheres, in second variation, and positive where parallel to the atom's spin.", "The finest k-mesh has 343 points, with 75 empty bands and a smearing of 0.1 eV.", "The remaining notes are on the crystal's structure and ground state.", "r²SCAN puts the magnetic metals Cr, Fe and Co too low in energy beside many of their compounds, so one that has been made can seem unstable, most of all where that element is among its competing phases.", "r²SCAN can give a metal moments that are too large, or that the real one lacks, and can choose the wrong order."], "structure": {"cell": {"a": 7.784}, "sites": [["Fe", "8c", 0.25, 0.25, 0.25], ["Rh", "24e", 0.2586, 0, 0], ["B", "4a", 0, 0, 0]], "relaxed_in": "r²SCAN", "starting_structure": "a calculated one from the Alexandria database"}, "values": {"anisotropy_constant_MJ_per_m3": null, "spin_magnetisation_T": 0.88, "orbital_moments_μB": {"spins along a": {"Fe": 0.057, "Rh": 0.011}}}, "ground_state": {"method": "r²SCAN", "program": "dft", "energy_above_hull_meV_per_atom": 30, "magnetic_order": "ferromagnetic"}, "notes_on_the_results": {"notes": ["Spin–orbit coupling is added to the collinear state by second variation. In r²SCAN the spin moments within atomic spheres are Fe 3.55, Rh 0.34 μB.", "The crystal and its order are cubic, so to second order in the coupling no direction is favoured. The fourth-order constant that is left isn't calculated. In a metal it is usually some hundredths of a MJ/m³, but can be much more where an atom has a large orbital moment."]}, "run_times": {"this_property": ["r²SCAN single point with force-theorem magnetic anisotropy (9 atoms, 7×7×7 k-mesh, spin-polarised): 32 s on 4 vCPUs (Intel Xeon)."]}}